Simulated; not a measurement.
{"formula": "Gd2Ti2O5Te2", "space_group": "I4/mmm", "property": "altermagnetism and spin splitting", "method": {"name": "r²SCAN+rVV10", "program": "dft", "known_error": "Its classing of a given order agreed with a second analysis for all 137 antiferromagnets in our tests, so it is as sure as the calculated order and structure."}, "notes": ["These values belong to the calculated collinear order, which may well not be the real one, and another order would have others.", "In the calculated order, spins are opposed in half of the Gd–Gd pairs at 3.85 Å and in all at 5.45 Å. The real crystal's pattern can be another.", "The values leave out spin–orbit coupling.", "The remaining notes are on the crystal's structure and ground state.", "Without a U, r²SCAN+rVV10 can turn an insulating oxide or halide with moments into a metal."], "caution": "The crystal's structure or ground state is in some doubt; see the notes after the results.", "values": {"is_altermagnet": false, "largest_spin_moment_within_a_sphere_μB": 6.9}, "structure": {"cell": {"a": 3.854, "c": 26.71}, "sites": [["Gd", "4e", 0, 0, 0.362], ["Ti", "4e", 0, 0, 0.0672], ["O", "2a", 0, 0, 0], ["O", "8g", 0, 0.5, 0.0832], ["Te", "4e", 0, 0, 0.1938]], "relaxed_in": "r²SCAN+rVV10", "starting_structure": "a calculated one, made by putting other elements into a structure from the Materials Project or the Crystallography Open Database and relaxing it with the learned potential PET-OMat"}, "ground_state": {"method": "r²SCAN+rVV10", "program": "dft", "energy_above_hull_meV_per_atom": 49, "magnetic_order": "antiferromagnetic", "kind_of_order_is_decided_in_this_method": false}, "notes_on_the_results": {"notes": ["It isn't an altermagnet, since a translation takes one spin's atoms to the other's, which makes the two spins' bands the same at every k-point. None of the orders that were searched is one.", "The remaining notes are on the crystal's structure and ground state.", "The magnetic order is undecided, since the lowest states are too close to rank with confidence.", "r²SCAN+rVV10 can choose the wrong magnetic order in a metal."]}}